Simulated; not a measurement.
{"material": "amorphous SiO₂/largely crystalline HfO₂ with an oxide layer of 50% Gd and 50% Sm, at 3.6×10¹⁴ cations/cm²", "family": "thinner and thicker dipole layers between amorphous silica and largely crystalline hafnia", "design": {"dopant": "Sm", "codopant": "Gd", "share": 50, "cations": 4}, "added_cations_1e14_per_cm2": {"Gd": 1.81, "Sm": 1.81}, "method": "Learned potentials made this structure. NEP89 quenched the two films, and PET-MAD relaxed them, and then, with every mass set to 25 u, melted the middle of the stack at 5000 K, held it at 3200 K for 4.5 ps, cooled it to 1400 K in 9 ps and then to 100 K, and relaxed it. r²SCAN in VASP at 420 eV (PAW, Γ point, dipole correction) then relaxed it for up to 12 steps, towards 0.12 eV/Å. Atoms tagged 0 stayed where the potentials put them, and those tagged 2 moved as one body. A threshold shift is the vacuum step of a blank, which is the same stack with a layer of HfO₂, less this stack's. The learned potential is poor for open 4f shells, so it melted Y in place of Gd, and only the DFT relaxation tells the two apart. There Gd is trivalent, with its 4f electrons held in the core, so their levels are left out of the gap. The learned potential is poor for open 4f shells, so it melted Y in place of Sm, and only the DFT relaxation tells the two apart. There Sm is trivalent, with its 4f electrons held in the core, so their levels are left out of the gap. Our DFT code has no PAW file of Eu, Gd or Yb with 4f in the core, so VASP calculated these cells. The undoped ones are our DFT code's. The blank's layer has as many cations as this one. What HSE06 adds to the blank is taken from a blank with eight. No cell was tested for whether bonds still join the silica to the hafnia.", "check_against_measurements": "At this dose the method failed its check. With La, Al and Y, mean shifts from the blank were 0.165 V off, where predicting no shift gives 0.166, though the three came out in the measured order. From the stack with no layer, which wasn't the check's zero, they were 0.05 V off. The measured values were interpolated or scaled from other doses, and the other elements and quantities are unchecked at this one. Measured with Gd alone, in other stacks: about −0.35 V from a cap of unknown dose, though +0.11 V without the gate's silicon overlayer (Caraveo-Frescas et al., Applied Physics Letters, 2012). No measured shift was compared for Sm.", "limits": "There is no silicon channel, gate metal or fixed charge, and the layer was put at the interface by hand. The potentials have no explicit long-range electrostatics. PET-MAD's energies favour large dipoles more than r²SCAN's do, so it probably exaggerates differences between layers. The slab's free faces can set its gap. The melt's height is fixed by an assumed volume for each oxide, which the added thickness mostly repeats.", "note": "This is one small glass. Its step scatters from glass to glass by 0.6 to 1.2 V, depending on the layer, so only the mean of many is a prediction. A state's shares are of its weight inside VASP's PAW spheres, and another division would give other shares.", "caution": "Some of these results are doubtful; see the notes after them.", "zero_of_the_shifts": "The blank only adds HfO₂ to HfO₂, which should shift nothing, yet its vacuum step lies 0.21 ± 0.05 V from that of the stack with no layer, for an unknown cause. So the zero of these shifts is unsure by about that much, and those from the blank were mostly more negative than the measured ones.", "threshold_shift_of_all_cells_V": {"mean": -0.301, "standard_error": 0.076, "cells": 128, "mean_from_the_stack_with_no_layer": -0.088}, "r2SCAN": {"vacuum_step_hafnia_less_silica_eV": -1.715, "slab_gap_eV": 3.844, "highest_filled_state_shares": {"Si": 0.0, "O": 0.92, "Hf": 0.04, "Sm": 0.01, "Gd": 0.03}, "lowest_empty_state_shares": {"Si": 0.0, "O": 0.14, "Hf": 0.86, "Sm": 0.0, "Gd": 0.0}, "threshold_shift_V": 0.369, "largest_force_left_eV_per_angstrom": 0.112, "dopants": {"Gd": {"effective_coordination_number": 4.12, "oxygen_bond_angstrom": 2.251, "share_of_its_oxygens_on_Si": 0.45, "share_of_its_oxygens_on_Hf": 0.55}, "Sm": {"effective_coordination_number": 4.94, "oxygen_bond_angstrom": 2.351, "share_of_its_oxygens_on_Si": 0.4, "share_of_its_oxygens_on_Hf": 0.6}}, "Si_O_Si_bridges": 46, "oxygens_on_one_Si": 5, "O_O_bonds": 0}, "structure_from_the_learned_potentials": {"cell_angstrom": [10.5, 10.5, 28.0], "elements": "Si O Si O O Si Si O Si O O O O Si O Si O O O O Si O Si O O Si Si Si O O O O Si O O Si O O O Si O O O Si O Si O O O O O O O Si Si O O O O O O O Si Si Si O Si O O Si O O Hf Hf Hf Hf Hf O O O Hf Hf O Hf Hf O O O O O O Hf O O O O O O Hf Hf O Hf O O O O O O Hf O O O Hf O Hf O Hf Hf O O O O O Hf O Hf O O O O O Hf Hf O Hf Hf O O O O O O O O O O O O Sm O Sm Gd O Gd", "tags": "1111001010010000000001011110000101010010101000101011001100011111111100112221222221112211211212121111121211121212221211212212121212211221211121221111111111", "positions_angstrom": [[7.166, 4.784, 9.154], [10.454, 3.23, 11.158], [0.753, 1.817, 11.2], [0.023, 0.683, 12.179], [0.617, 8.298, 5.805], [5.634, 7.336, 8.486], [5.5, 4.145, 11.646], [6.863, 6.361, 8.935], [10.177, 9.525, 11.916], [8.092, 10.269, 7.881], [0.619, 5.64, 5.941], [4.735, 7.868, 9.674], [3.835, 1.949, 5.315], [0.667, 4.243, 6.771], [4.625, 6.351, 7.66], [8.202, 0.136, 6.287], [4.425, 3.103, 7.556], [7.179, 9.641, 5.475], [0.771, 4.534, 8.369], [8.822, 2.155, 8.515], [4.677, 1.736, 8.394], [6.013, 4.093, 10.097], [8.435, 2.931, 7.148], [2.878, 9.571, 9.714], [7.931, 4.929, 15.014], [3.218, 6.362, 11.551], [3.704, 1.662, 11.394], [1.352, 7.004, 6.401], [7.817, 1.752, 6.164], [5.42, 7.312, 5.313], [9.778, 3.491, 6.448], [0.349, 9.201, 10.457], [3.579, 0.453, 5.958], [6.86, 0.382, 12.902], [2.006, 3.444, 6.338], [4.235, 9.095, 10.685], [9.753, 10.49, 5.806], [1.272, 7.04, 8.034], [3.548, 8.015, 11.812], [5.799, 8.831, 5.88], [3.806, 0.072, 11.815], [2.869, 7.014, 5.852], [2.217, 2.156, 11.855], [7.788, 0.97, 8.93], [6.238, 1.427, 8.718], [0.658, 9.84, 6.303], [8.476, 4.584, 10.067], [2.009, 0.063, 5.748], [0.144, 5.892, 10.425], [0.725, 9.852, 7.912], [7.964, 0.605, 10.464], [5.888, 9.511, 10.92], [3.978, 0.544, 7.536], [3.627, 3.347, 6.16], [9.742, 4.697, 11.04], [1.044, 1.1, 9.78], [5.976, 8.555, 7.472], [4.214, 4.76, 5.562], [7.401, 4.099, 7.672], [2.147, 5.981, 12.661], [0.505, 8.734, 13.071], [3.909, 1.838, 9.808], [8.181, 4.327, 13.522], [1.247, 5.89, 9.215], [7.251, 10.121, 11.573], [4.569, 5.452, 11.787], [1.331, 10.01, 9.423], [8.74, 2.846, 13.721], [4.566, 9.791, 5.397], [4.319, 6.324, 6.057], [8.582, 9.177, 11.926], [2.643, 5.997, 10.044], [6.809, 4.442, 21.155], [9.396, 2.689, 22.254], [4.146, 9.692, 22.246], [2.268, 4.348, 16.89], [9.398, 9.689, 22.251], [8.249, 0.943, 22.679], [5.4, 6.19, 20.67], [2.678, 6.191, 20.866], [1.562, 4.442, 21.157], [4.909, 6.052, 18.543], [1.12, 2.351, 16.875], [0.085, 2.498, 18.543], [9.395, 6.188, 22.253], [5.44, 4.445, 22.63], [9.452, 8.307, 18.16], [0.956, 4.482, 18.647], [0.189, 7.944, 22.62], [6.611, 7.899, 19.081], [1.248, 4.384, 15.186], [1.562, 7.942, 21.15], [1.351, 0.98, 19.13], [8.248, 4.442, 22.681], [3.485, 6.011, 16.991], [0.189, 4.438, 22.627], [6.9, 9.672, 17.151], [8.77, 5.935, 17.701], [2.718, 8.006, 16.967], [3.139, 0.922, 16.296], [4.108, 7.947, 18.622], [6.811, 7.937, 21.151], [3.864, 4.35, 18.887], [2.675, 2.694, 20.87], [6.503, 1.018, 19.008], [3.679, 2.929, 16.754], [8.501, 1.022, 15.543], [0.151, 2.684, 20.671], [5.004, 2.736, 18.467], [7.93, 6.188, 20.86], [6.707, 4.176, 12.772], [5.396, 2.7, 20.67], [6.812, 0.942, 21.152], [2.675, 9.693, 20.858], [0.383, 9.758, 18.554], [5.438, 0.944, 22.618], [7.811, 1.144, 17.36], [5.177, 9.742, 18.428], [8.249, 7.935, 22.679], [6.3, 6.279, 16.978], [7.925, 2.694, 20.865], [2.999, 7.946, 22.677], [9.442, 0.714, 18.408], [4.146, 2.694, 22.256], [1.4, 7.934, 19.009], [1.56, 0.942, 21.152], [4.089, 9.53, 16.688], [2.999, 0.94, 22.677], [9.247, 5.171, 12.565], [0.148, 9.693, 20.666], [5.44, 7.942, 22.622], [7.627, 7.787, 17.49], [7.502, 4.517, 16.99], [2.998, 4.445, 22.687], [4.147, 6.192, 22.256], [0.06, 6.436, 18.444], [5.398, 9.688, 20.663], [1.773, 0.762, 14.728], [8.894, 3.09, 17.565], [6.47, 4.423, 18.862], [0.155, 6.187, 20.673], [4.048, 0.935, 18.339], [0.189, 0.937, 22.625], [7.922, 9.689, 20.869], [4.784, 2.712, 12.072], [6.422, 2.677, 16.797], [2.545, 7.931, 14.934], [4.563, 1.003, 14.966], [2.52, 9.58, 13.537], [0.972, 6.628, 16.729], [10.494, 2.067, 14.908], [1.018, 6.46, 14.313], [1.556, 9.74, 17.003], [6.506, 1.738, 14.338]]}, "structure_after_r2SCAN": {"cell_angstrom": [10.5, 10.5, 28.0], "elements": "Si O Si O O Si Si O Si O O O O Si O Si O O O O Si O Si O O Si Si Si O O O O Si O O Si O O O Si O O O Si O Si O O O O O O O Si Si O O O O O O O Si Si Si O Si O O Si O O Hf Hf Hf Hf Hf O O O Hf Hf O Hf Hf O O O O O O Hf O O O O O O Hf Hf O Hf O O O O O O Hf O O O Hf O Hf O Hf Hf O O O O O Hf O Hf O O O O O Hf Hf O Hf Hf O O O O O O O O O O O O Sm O Sm Gd O Gd", "tags": "1111001010010000000001011110000101010010101000101011001100011111111100112221222221112211211212121111121211121212221211212212121212211221211121221111111111", "positions_angstrom": [[7.128, 4.778, 9.139], [10.491, 3.293, 11.153], [0.742, 1.852, 11.159], [-0.068, 0.746, 12.099], [0.617, 8.298, 5.805], [5.634, 7.336, 8.486], [5.394, 4.222, 11.548], [6.863, 6.361, 8.935], [10.13, 9.573, 11.864], [8.092, 10.269, 7.881], [0.619, 5.64, 5.941], [4.702, 7.834, 9.663], [3.835, 1.949, 5.315], [0.667, 4.243, 6.771], [4.625, 6.351, 7.66], [8.202, 0.136, 6.287], [4.425, 3.103, 7.556], [7.179, 9.641, 5.475], [0.771, 4.534, 8.369], [8.822, 2.155, 8.515], [4.677, 1.736, 8.394], [5.904, 4.12, 10.01], [8.435, 2.931, 7.148], [2.875, 9.589, 9.669], [7.816, 4.964, 14.899], [3.101, 6.412, 11.512], [3.702, 1.674, 11.358], [1.352, 7.004, 6.401], [7.817, 1.752, 6.164], [5.42, 7.312, 5.313], [9.778, 3.491, 6.448], [0.345, 9.243, 10.434], [3.579, 0.453, 5.958], [6.716, 0.239, 12.895], [2.006, 3.444, 6.338], [4.217, 9.097, 10.632], [9.753, 10.49, 5.806], [1.272, 7.04, 8.034], [3.503, 8.038, 11.773], [5.799, 8.831, 5.88], [3.854, 0.089, 11.73], [2.869, 7.014, 5.852], [2.212, 2.127, 11.845], [7.788, 0.97, 8.93], [6.238, 1.427, 8.718], [0.658, 9.84, 6.303], [8.399, 4.524, 10.1], [2.009, 0.063, 5.748], [0.038, 5.935, 10.356], [0.725, 9.852, 7.912], [7.926, 0.653, 10.483], [5.878, 9.509, 10.793], [3.978, 0.544, 7.536], [3.627, 3.347, 6.16], [9.699, 4.72, 11.012], [1.057, 1.135, 9.747], [5.976, 8.555, 7.472], [4.214, 4.76, 5.562], [7.401, 4.099, 7.672], [1.984, 6.033, 12.57], [0.416, 8.791, 13.035], [3.89, 1.894, 9.787], [8.016, 4.418, 13.381], [1.19, 5.902, 9.196], [7.201, 10.104, 11.526], [4.394, 5.447, 11.73], [1.332, 10.038, 9.402], [8.401, 2.876, 13.408], [4.566, 9.791, 5.397], [4.319, 6.324, 6.057], [8.544, 9.178, 11.845], [2.572, 6.023, 10.011], [6.393, 4.548, 20.905], [8.981, 2.795, 22.003], [3.73, 9.798, 21.996], [1.918, 4.457, 16.702], [8.983, 9.795, 22.001], [7.834, 1.049, 22.429], [4.984, 6.296, 20.42], [2.262, 6.297, 20.616], [1.147, 4.548, 20.907], [4.562, 6.15, 18.302], [0.848, 2.475, 16.726], [-0.266, 2.594, 18.331], [8.98, 6.294, 22.003], [5.024, 4.551, 22.38], [9.102, 8.395, 17.84], [0.591, 4.581, 18.466], [-0.226, 8.05, 22.369], [6.242, 7.995, 18.837], [0.934, 4.428, 14.994], [1.147, 8.049, 20.9], [0.964, 1.06, 18.9], [7.832, 4.548, 22.431], [3.151, 6.103, 16.807], [-0.227, 4.544, 22.377], [6.532, 9.778, 16.948], [8.373, 6.035, 17.582], [2.357, 8.079, 16.814], [2.78, 1.071, 16.147], [3.758, 8.045, 18.403], [6.396, 8.043, 20.901], [3.503, 4.45, 18.658], [2.26, 2.8, 20.62], [6.125, 1.126, 18.782], [3.363, 3.047, 16.518], [8.102, 1.17, 15.358], [-0.265, 2.79, 20.421], [4.641, 2.851, 18.235], [7.514, 6.294, 20.609], [6.577, 4.489, 12.62], [4.981, 2.806, 20.42], [6.397, 1.048, 20.902], [2.26, 9.799, 20.608], [-0.008, 9.847, 18.314], [5.023, 1.05, 22.368], [7.443, 1.265, 17.161], [4.815, 9.84, 18.193], [7.834, 8.041, 22.429], [5.964, 6.36, 16.737], [7.509, 2.8, 20.615], [2.583, 8.052, 22.426], [9.098, 0.815, 18.131], [3.73, 2.8, 22.006], [1.006, 8.03, 18.787], [1.144, 1.048, 20.902], [3.698, 9.641, 16.486], [2.583, 1.046, 22.427], [9.216, 5.226, 12.536], [-0.268, 9.799, 20.416], [5.024, 8.048, 22.372], [7.259, 7.884, 17.249], [7.173, 4.61, 16.813], [2.583, 4.551, 22.437], [3.732, 6.298, 22.005], [-0.319, 6.526, 18.229], [4.983, 9.794, 20.413], [1.468, 0.845, 14.614], [8.528, 3.19, 17.414], [6.094, 4.528, 18.648], [-0.261, 6.293, 20.422], [3.695, 1.049, 18.133], [-0.226, 1.043, 22.375], [7.506, 9.795, 20.619], [4.801, 2.73, 12.053], [6.069, 2.8, 16.587], [2.313, 7.904, 14.832], [4.158, 0.989, 14.718], [2.586, 9.686, 13.559], [0.647, 6.628, 16.548], [10.21, 2.196, 14.681], [0.698, 6.573, 14.101], [1.184, 9.806, 16.795], [6.173, 1.788, 14.114]]}, "notes_on_the_results": {"known_limit": "Where our DFT code holds a lanthanide's 4f shell in the core, it uses pslibrary's PAW files with an added f projector. That projector was set by agreement with VASP, so a repeat in VASP isn't wholly independent. "}, "run_times": ["melt and quench of 2 cells with the learned potential PET-MAD, 64 runs (154 atoms): 2,703 to 4,880 s each on 4 vCPUs (AMD EPYC).", "r²SCAN relaxation in VASP, 128 runs (154 atoms): 825 to 3,685 s each on 16 vCPUs (AMD EPYC, Intel Xeon).", "HSE06 single point in VASP, 4 runs (154 atoms): 1,452 to 1,565 s each on 16 vCPUs (AMD EPYC)."]}